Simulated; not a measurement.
{"formula": "Pd2MnIn", "space_group": "Fm-3m", "property": "surface energy and work function", "of": {"face": "(1 0 0)", "terminations": ["MnIn, with 2 Pd at 1.59 Å beneath it as cut", "2 Pd, with MnIn at 1.59 Å beneath it as cut"]}, "method": {"name": "r²SCAN on a slab", "program": "dft", "known_error": "In our r²SCAN tests on four faces of Fe and Ni, work functions were 0.25 to 1.0 eV too low, and Fe's mean surface energy matched measurement; other magnets' are untested."}, "notes": ["The slab was started in the crystal's magnetic order, and no other was tried at the face.", "The surface stress is rough: in our test on one face of a metal, it went from 0.8 to 1.9 N/m with the mesh and the thickness.", "The moments are sizes, for each element's outermost atoms, however deep those lie. Each is within a sphere whose radius is about 0.4 of its atom's shortest bond, so a change in that bond at the face changes the value by that alone.", "The cut breaks 19.7 Pd–In (2.76 Å), 19.7 Pd–Mn (2.76 Å), 9.8 Mn–In (3.19 Å) and 9.8 Pd–Pd (3.19 Å) bonds per nm², for the two new faces together.", "The slab's two sides differ, so its energy and stress are their means, and any pair of numbers is in the order of the terminations.", "The slab is bare and stoichiometric. A learned potential (PET-OMat) chose its cut and starting positions, from which r²SCAN relaxed it, with its middle held. A reconstruction may have been missed, and no other thickness was tried.", "The remaining notes are on the crystal's structure and ground state.", "r²SCAN can give a metal moments that are too large, or that the real one lacks, and can choose the wrong order."], "caution": "The crystal's structure or ground state is in some doubt; see the notes after the results.", "values": {"mean_surface_energy_J_per_m2": 1.6, "work_function_eV": [3.93, 4.66], "mean_tensile_surface_stress_averaged_over_directions_N_per_m": 2.1, "outer_atoms_move_out_from_slab_middle_A": [{"Mn": -0.09, "In": 0.06}, {"Pd": -0.09}], "moment_within_spheres_of_topmost_atoms_μB": [{"Mn": 4.3}, {"Mn": 4.2}], "their_moment_within_spheres_in_the_crystal_μB": [{"Mn": 4.22}, {"Mn": 4.22}]}, "structure": {"cell": {"a": 6.376}, "sites": [["Pd", "8c", 0.25, 0.25, 0.25], ["Mn", "4a", 0, 0, 0], ["In", "4b", 0.5, 0.5, 0.5]], "relaxed_in": "r²SCAN", "starting_structure": "a calculated one from the Materials Project", "slab": {"atoms": 16, "thickness_A": 12.8, "surface_cell": {"a": 4.51, "b": 4.51, "gamma": 90.0}}}, "ground_state": {"method": "r²SCAN", "program": "dft", "energy_above_hull_meV_per_atom": 0, "magnetic_order": "ferromagnetic", "kind_of_order_is_decided_in_this_method": false}, "notes_on_the_results": {"notes": ["Another cut of this face gives 1.6 J/m².", "The remaining notes are on the crystal's structure and ground state.", "The magnetic order is undecided, since the lowest states are too close to rank with confidence."]}, "run_times": {"this_property": ["The learned potential PET-OMat, first guess at the structure, which DFT may not use (4 atoms): 9 s on 4 vCPUs (Intel Xeon).", "The learned potential PET-OMat, screening and relaxations of candidate slabs, 3 runs (at most 96 atoms): from 23 s (1 face) to 66 s (8 faces) on 16 vCPUs (AMD EPYC), summing to 1.9 min.", "r²SCAN relaxation in a fixed cell, 5 runs (spin-polarised, cell with vacuum, 4 steps): from 19 s (12 atoms, 64 k-points) to 80 s (32 atoms, 36 k-points) on 16 vCPUs (AMD EPYC), summing to 4.0 min.", "r²SCAN single point, 7 runs (spin-polarised): from 22 s (12 atoms, 144 k-points, cell with vacuum) to 93 s (32 atoms, 81 k-points, cell with vacuum) on 16 vCPUs (AMD EPYC), summing to 6.2 min.", "r²SCAN single point, 3 runs (4 atoms, spin-polarised): from 56 s (2,592 k-points) to 1.9 min (3,132 k-points) on 4 vCPUs (AMD EPYC), summing to 4.1 min.", "Together these used 3.5 vCPU-hours.", "These runs were for 5 cuts of its faces together."]}}